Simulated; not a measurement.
{"formula": "Ba2IrO5", "space_group": "Pnma", "property": "orbital make-up of the electronic states", "method": {"name": "r²SCAN, with Löwdin's projections of the states", "program": "our DFT code", "known_error": "In our tests on 61 crystals, our DFT code and VASP agreed within 0.05 eV on a centre and 1 point on a share nine times in ten, but another choice of orbitals often changes a share by 10 to 60% of itself, and typically moves a centre by 0.1 eV, or by 0.3 for an early metal's d and 0.7 for a metal's p."}, "notes": ["Our DFT code projects the states on free atoms' orbitals, made orthogonal by Löwdin's method, and our own script averages over energy, so counts and shares are approximate.", "A shell's centre is the mean energy of the middle 80% of its filled states, over all its element's atoms, and its marks are the means around their 10% and 90% points. Its count includes its share of the bonds, so a formally empty shell has one too.", "What a shell has below the lowest energy that is counted, as in the 2s bands of N, O and F, is left out, so its count can be short.", "Energies are from the valence-band top, and states are counted down to −12 eV, or −17 for Ba 5p. A shell may have gaps between its marks, so its centre is a mean and needn't be a level. Weight in a distant band can pull a mark far out, and the centre too.", "The shares of the highest filled and the lowest empty state are means over any states that are degenerate with them. Those within 0.3 eV can differ, since a flatter band nearby can outweigh that state.", "The rest of the states lies in shells that aren't named, such as most elements' outer s, or in no orbital, as between the atoms. Most metals' empty p shells aren't projected on, so their neighbours' counts and shares take in part of that weight.", "The empty d shell of Ba is projected on for the shares, and not for the counts.", "The d shell of Ba is wide enough to take in part of the neighbours' states, so its weight in the filled states can be too high.", "These states are calculated without spin–orbit coupling, which would split Ba 5p and Ir 5d.", "The remaining notes are on the crystal's structure and ground state.", "With spin–orbit coupling a gap in r²SCAN is usually too narrow, so it needn't be nearer the real one than the gap without.", "The magnetic orders were compared without spin–orbit coupling, which is strong on Ir, and can change which is lowest.", "r²SCAN can choose the wrong magnetic order, or give one to a crystal that really has none."], "caution": "The crystal's structure or ground state is in some doubt; see the notes after the results.", "values": {"filled_shells": {"Ba 5p": {"electrons_per_atom": 5.9, "centre_eV": -11.22, "lower_mark_eV": -11.6, "upper_mark_eV": -10.1}, "Ir 5d": {"electrons_per_atom": 6.1, "centre_eV": -5.01, "lower_mark_eV": -6.8, "upper_mark_eV": -0.3}, "O 2p": {"electrons_per_atom": 5.0, "centre_eV": -2.73, "lower_mark_eV": -6.0, "upper_mark_eV": -0.8}}, "shares_within_0.3_eV_of_the_valence_band_top_percent": {"O 2p": 59, "Ir 5d": 34, "Ba 5d": 4, "the rest": 3}, "shares_within_0.3_eV_of_the_conduction_band_bottom_percent": {"Ir 5d": 48, "O 2p": 43, "Ba 5d": 6, "the rest": 3}, "shares_of_the_highest_filled_state_percent": {"O 2p": 63, "Ir 5d": 32, "Ba 5d": 2, "the rest": 3}, "shares_of_the_lowest_empty_state_percent": {"Ir 5d": 50, "O 2p": 38, "Ba 5d": 8, "the rest": 4}}, "structure": {"cell": {"a": 7.348, "b": 5.684, "c": 11.553}, "sites": [["Ba", "4c", 0.0165, 0.25, 0.2128], ["Ba", "4c", 0.3358, 0.25, 0.9202], ["Ir", "4c", 0.3307, 0.25, 0.5637], ["O", "4a", 0, 0, 0], ["O", "4c", 0.2077, 0.25, 0.4127], ["O", "4c", 0.4752, 0.25, 0.6985], ["O", "8d", 0.1803, 0.0092, 0.6182]], "relaxed_in": "r²SCAN", "starting_structure": "a calculated one from the Alexandria database"}, "ground_state": {"method": "r²SCAN", "program": "our DFT code", "energy_above_hull_meV_per_atom": 0, "magnetic_order": "antiferromagnetic"}, "notes_on_the_results": {"notes": ["The highest energy at which Ba 5p holds most of the states is −10.85 eV, and the next band begins 3.65 eV above that.", "The remaining notes are on the crystal's structure and ground state.", "The ground state's band edges weren't searched for again with spin–orbit coupling, so its gap with that may be too wide.", "Without a U, the gap in r²SCAN of a compound with moments on an open d shell can be several times too narrow."]}, "run_times": {"this_property": ["Our DFT code, r²SCAN single point with density of states, 2 runs (32 atoms, 60 k-points, 400-point k-mesh for the density of states, spin-polarised): 4.5 to 4.8 min each on 16 vCPUs (AMD EPYC).", "Of these, the runs added for the analysis of the shells (methods run: r²SCAN) used 71 vCPU-minutes.", "Of these, the runs added for the analysis of the band edges (methods run: r²SCAN) used 77 vCPU-minutes.", "A calculation may also rest on runs that weren't added for it."]}}